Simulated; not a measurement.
{"formula": "C16H14BaO8", "space_group": "C2/c", "property": "relaxed structure and formation energy", "method": {"name": "r²SCAN+rVV10", "program": "dft", "known_error": "On molecular and organic crystals with hydrogen in our tests, none with a Hubbard U, it put 14 formation energies 0.1 eV per atom below their measured enthalpies, and made volumes 5% too small, on average. Its competing phases and elements may have used any of our builds. Put on one zero, their energies agreed within 0.13 meV per atom in nine of ten, but about one magnetic run in fifty ended in another state."}, "notes": ["The hull is built from a list of measured and predicted phases of these elements, in the same method. Most of those were relaxed by a learned potential and then loosely by DFT, which in a few left the potential's cell as it was.", "The formation energy leaves out zero-point energy, which matters with so much hydrogen.", "An organic compound can lie far above the hull and still keep, since its bonds change only over high barriers.", "The groups are judged by their atoms' distances, and leave out bonds to metals.", "A label such as H1 counts that element's sites, in the structure's order.", "The formation energy is relative to bcc Ba, H₂ molecules, graphite and O₂ molecules.", "Our list of phases has no other structure of this formula, so none was compared.", "The gap in r²SCAN+rVV10 is typically 20 to 30% too narrow, by our tests."], "caution": "Some of these results are doubtful; see the notes after them.", "values": {"formation_energy_eV_per_atom": -0.577, "energy_above_hull_meV_per_atom": 186, "cohesive_energy_eV_per_atom": 5.22, "band_gap_eV": 3.2, "gap_is_direct": false, "least_direct_gap_eV": 3.22, "density_g_per_cm3": 1.92, "volume_Å3_per_atom": 10.44, "magnetic_order": "none", "covalent_groups_of_non_metals_per_formula_unit": {"C8H5O3": 2, "H2O": 2}, "dimensions_of_bonding": 1, "is_polar": false, "nearest_neighbours_Å": {"H–O": 0.97, "H–C": 1.08, "C–O": 1.22, "C–C": 1.39, "Ba–O": 2.71}, "neighbours": {"Ba": "8 O at 2.71 to 2.94 Å", "H1, H2, H5, H6 and H7": "1 C at 1.08 to 1.10 Å", "H3": "1 O at 0.98 Å, facing 1 O at 1.72 Å (O–H···O 172°)", "H4": "1 O at 0.97 Å, facing 1 O at 1.77 Å (O–H···O 160°)", "C1, C3, C5 and C7": "1 H at 1.08 to 1.09 Å and 2 C at 1.39 to 1.40 Å (C–C–C 120°)", "C2": "2 O at 1.26 and 1.27 Å (123° apart) and 1 C at 1.50 Å", "C4 and C6": "3 C at 1.39 to 1.50 Å", "C8": "1 H at 1.10 Å, 1 O at 1.22 Å and 1 C at 1.47 Å (O–C–C 122°)", "O1": "1 C at 1.26 Å and 2 Ba at 2.71 and 2.94 Å", "O2": "2 H at 0.97 and 0.98 Å (107° apart) and 1 Ba at 2.74 Å", "O3": "1 C at 1.27 Å and 1 Ba at 2.76 Å", "O4": "1 C at 1.22 Å"}, "shortest_distances_of_other_pairs_Å": {"Ba–C": 3.2}, "lowest_mixture_of_other_formulas": [{"formula": "H2O", "space_group": "R-3", "share_of_atoms": 0.385, "formation_energy_eV_per_atom": -1.067, "structure_is_from": "the Materials Project"}, {"formula": "C", "share_of_atoms": 0.359}, {"formula": "CH4", "space_group": "I-43m", "share_of_atoms": 0.128, "formation_energy_eV_per_atom": -0.258, "structure_is_from": "the Materials Project"}, {"formula": "BaCO3", "space_group": "Pnma", "share_of_atoms": 0.128, "formation_energy_eV_per_atom": -2.494, "structure_is_from": "the Materials Project"}], "energy_above_that_mixture_meV_per_atom": 186}, "structure": {"cell": {"a": 17.111, "b": 11.574, "c": 8.37, "beta": 100.66}, "sites": [["Ba", "4e", 0, 0.0698, 0.25], ["H", "8f", 0.034, 0.3216, 0.0388], ["H", "8f", 0.0759, 0.4734, 0.5835], ["H", "8f", 0.0955, 0.1891, 0.569], ["H", "8f", 0.1352, 0.2354, 0.4264], ["H", "8f", 0.1953, 0.4024, 0.4863], ["H", "8f", 0.2423, 0.1533, 0.7901], ["H", "8f", 0.2291, 0.0351, 0.1622], ["C", "8f", 0.0858, 0.3538, -0.0046], ["C", "8f", 0.0991, 0.1568, 0.8812], ["C", "8f", 0.1091, 0.4686, 0.0192], ["C", "8f", 0.1276, 0.279, 0.9112], ["C", "8f", 0.1756, 0.5094, 0.9628], ["C", "8f", 0.1937, 0.3211, 0.8509], ["C", "8f", 0.2177, 0.4359, 0.8793], ["C", "8f", 0.2434, 0.2469, 0.7678], ["O", "8f", 0.0694, 0.1059, 0.9886], ["O", "8f", 0.0844, 0.2258, 0.4611], ["O", "8f", 0.1052, 0.1109, 0.7466], ["O", "8f", 0.2141, 0.2127, 0.3203]], "relaxed_in": "r²SCAN+rVV10", "before_relaxation": {"source": "a measured one from the Crystallography Open Database", "space_group": "C2/c", "cell": {"a": 18.435, "b": 11.601, "c": 8.391, "beta": 95.36}, "sites": [["Ba", "4e", 0, 0.0618, 0.25], ["H", "8f", 0.0415, 0.3274, 0.0437], ["H", "8f", 0.0836, 0.489, 0.5942], ["H", "8f", 0.0933, 0.181, 0.521], ["H", "8f", 0.1267, 0.212, 0.399], ["H", "8f", 0.1909, 0.4289, 0.5016], ["H", "8f", 0.2251, 0.1575, 0.7719], ["H", "8f", 0.2436, 0.0522, 0.1433], ["C", "8f", 0.0845, 0.3513, 0.0044], ["C", "8f", 0.0921, 0.158, 0.8772], ["C", "8f", 0.1099, 0.4607, 0.0353], ["C", "8f", 0.1226, 0.2761, 0.9148], ["C", "8f", 0.1739, 0.4967, 0.9799], ["C", "8f", 0.1879, 0.3129, 0.8583], ["C", "8f", 0.2128, 0.4233, 0.8929], ["C", "8f", 0.2329, 0.2366, 0.7684], ["O", "8f", 0.0614, 0.1059, 0.982], ["O", "8f", 0.088, 0.2077, 0.4319], ["O", "8f", 0.0974, 0.1179, 0.7402], ["O", "8f", 0.2209, 0.2274, 0.3091]]}}, "measured": ["Measured at an unlisted temperature: a = 18.435 Å, b = 11.601 Å, c = 8.391 Å and β = 95.36° (Acta Crystallographica E, 2006; COD 2208330). The relaxed volume is 8.8% smaller. In the measured cell, the relaxed fractional coordinates put the farthest atom 0.41 Å from its measured place."], "notes_on_the_results": {"notes": ["DFT reaches this structure both by itself and after a learned potential has taken the relaxation's first steps. No distortion of lower symmetry was looked for, except any that an order of spins or orbitals brings, so the crystal may be unstable against one.", "Its volume ends 9% smaller and its cell's a ends 7% shorter than in the measured structure from which it began. The calculation leaves out thermal and zero-point expansion.", "Through its 8 O, Ba shares edges with 2 Ba. That count leaves out C.", "The strongest bonds, judged by their lengths, form chains, and the shortest contact between those is H–O at 1.77 Å. Between atoms other than H it is O–O at 2.70 Å.", "No moments survive from a start with parallel spins.", "The band gap is indirect, from the zone-boundary point k = (0.5, 0.5, 0) to a point near k = (0.92, 0, 0.17). The least direct gap lies at a point near k = (0.5, 0, 0.25). Here k is in the reciprocal axes of the conventional cell."]}, "run_times": {"relaxation_and_ground_state": ["The learned potential PET-MAD, first guess at the structure, which DFT may not use (78 atoms): 22 s on 4 vCPUs (Intel Xeon).", "r²SCAN+rVV10 single point, 2 runs (78 atoms, 12 k-points, spin-polarised): 15 to 18 s each on 16 vCPUs (AMD EPYC).", "r²SCAN+rVV10 relaxation, 5 runs (78 atoms): from 13 s (12 k-points, 2 steps) to 40 s (12 k-points, 16 steps) on 16 vCPUs (AMD EPYC), summing to 1.9 min.", "r²SCAN+rVV10 single point with band energies, 2 runs (78 atoms, 12 k-points): 18 s (bands at 24 k-points) and 23 s (bands at 35 k-points) on 16 vCPUs (AMD EPYC).", "Together these used 52 vCPU-minutes."]}}